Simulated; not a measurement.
{"formula": "Ti5Ge2Bi", "space_group": "I4/mcm", "property": "relaxed structure and formation energy", "method": {"name": "r²SCAN", "program": "our DFT code", "known_error": "On alloys and other crystals with few anions or none in our tests, it missed measured formation enthalpies by 0.05 eV per atom and volumes by 1.5% on average. Its competing phases and elements may have used any of our builds. Put on one zero, their energies agreed within 0.13 meV per atom in nine of ten, but about one magnetic run in fifty ended in another state."}, "notes": ["A learned potential took the relaxation's first steps, and DFT finished it. No distortion of lower symmetry was looked for, except any that an order of spins or orbitals brings, so the crystal may be unstable against one.", "The values with spin–orbit coupling rest on a further run, with no atom moved. All the others leave it out. In our tests on six compounds, our DFT code and VASP differed by 0.01 eV per atom on average in the coupling's effect on the formation energy.", "The hull is built from a list of measured and predicted phases of these elements, in the same method. Most of those were relaxed by a learned potential and then loosely by DFT, which in a few left the potential's cell as it was.", "In our tests the cohesive energies of 22 transition metals missed by 0.4 eV per atom on average, and a compound carries its elements' errors in proportion.", "Without spin–orbit coupling, which lowers free atoms of Tl, Pb, Bi and Po, the cohesive energy is too high.", "The states at the Fermi level are averaged over about 0.1 eV.", "A label such as Ti1 counts that element's sites, in the structure's order.", "The formation energy is relative to ω-Ti (lower in r²SCAN than its usual form), diamond Ge and rhombohedral Bi.", "Our list of phases has no other structure of this formula, so none was compared."], "structure": {"cell": {"a": 6.757, "c": 12.147}, "sites": [["Ti", "4c", 0, 0, 0], ["Ti", "16l", 0.1573, 0.6573, 0.145], ["Ge", "8h", 0.3592, 0.8592, 0], ["Bi", "4a", 0, 0, 0.25]], "relaxed_in": "r²SCAN", "before_relaxation": {"source": "a guess, made by putting other elements into a known structure and scaling its cell", "space_group": "I4/mcm", "cell": {"a": 6.77, "c": 12.164}, "sites": [["Ti", "4c", 0, 0, 0], ["Ti", "16l", 0.1592, 0.6592, 0.1437], ["Ge", "8h", 0.3613, 0.8613, 0], ["Bi", "4a", 0, 0, 0.25]]}}, "values": {"formation_energy_eV_per_atom": -0.538, "energy_above_hull_meV_per_atom": 45, "cohesive_energy_eV_per_atom": 4.72, "band_gap_eV": 0.0, "states_at_fermi_level_per_eV_per_atom": 0.96, "unenhanced_sommerfeld_coefficient_mJ_per_K2_per_mol_of_atoms": 2.27, "density_g_per_cm3": 7.11, "volume_Å3_per_atom": 17.33, "magnetic_order": "none", "formation_energy_with_spin_orbit_eV_per_atom": -0.525, "band_gap_with_spin_orbit_eV": 0.0, "states_at_fermi_level_with_spin_orbit_per_eV_per_atom": 0.96, "dimensions_of_bonding": 3, "is_polar": false, "nearest_neighbours_Å": {"Ti–Ge": 2.61, "Ti–Bi": 2.85}, "neighbours": {"Ti1": "4 Ge at 2.61 Å, 2 Bi at 3.04 Å and 8 Ti at 3.10 Å", "Ti2": "3 Ge (1 at 2.61 and 2 at 2.68 Å), 2 Bi at 2.85 Å and 6 Ti at 3.01 to 3.32 Å", "Ge": "8 Ti (4 at 2.61 and 4 at 2.68 Å) and 1 Ge at 2.69 Å", "Bi": "10 Ti (8 at 2.85 and 2 at 3.04 Å)"}, "lowest_mixture_of_other_formulas": [{"formula": "Ti5Ge3", "space_group": "P6_3/mcm", "share_of_atoms": 0.667, "formation_energy_eV_per_atom": -0.75, "structure_is_from": "the Materials Project"}, {"formula": "Ti2Bi", "space_group": "I4/mmm", "share_of_atoms": 0.208, "formation_energy_eV_per_atom": -0.248, "structure_is_from": "the Materials Project"}, {"formula": "Ti5Bi4", "space_group": "I4/m", "share_of_atoms": 0.125, "formation_energy_eV_per_atom": -0.259, "structure_is_from": "Alexandria"}], "energy_above_that_mixture_meV_per_atom": 45}, "notes_on_the_results": {"notes": ["No lower state came from starting with parallel or opposed spins."]}, "run_times": {"relaxation_and_ground_state": ["The learned potential PET-MAD, first guess at the structure, which DFT may not use (16 atoms): 12 s on 4 vCPUs (AMD EPYC).", "Our DFT code, r²SCAN single point, 7 runs (16 atoms): from 13 s to 40 s (both of those: 147 k-points, spin-polarised, light settings) on 4 vCPUs, summing to 2.7 min.", "Our DFT code, r²SCAN single point, 6 runs: from 7 s (16 atoms, 392 k-points) to 43 s (16 atoms, 147 k-points, spin-polarised, light settings) on 16 vCPUs, summing to 2.5 min.", "Our DFT code, r²SCAN relaxation (16 atoms, 147 k-points, 6 steps): 9 s on 16 vCPUs (AMD EPYC).", "Our DFT code, r²SCAN single point with band energies (16 atoms, 200 k-points, bands at 90 k-points): 26 s on 16 vCPUs (Intel Xeon).", "Our DFT code, r²SCAN single point with density of states (16 atoms, 75 k-points, 600-point k-mesh for the density of states): 6 s on 16 vCPUs (AMD EPYC).", "Our DFT code, r²SCAN+SOC single point with density of states (16 atoms, 75 k-points, 600-point k-mesh for the density of states): 20 s on 16 vCPUs (AMD EPYC).", "Together these used 68 vCPU-minutes."]}}